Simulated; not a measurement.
{"formula": "Mo2Pt", "space_group": "I4_1/amd", "property": "orbital make-up of the electronic states", "method": {"name": "r²SCAN, with Löwdin's projections of the states", "program": "our DFT code", "known_error": "In our tests on 61 crystals, our DFT code and VASP agreed within 0.05 eV on a centre and 1 point on a share nine times in ten, but another choice of orbitals often changes a share by 10 to 60% of itself, and typically moves a centre by 0.1 eV, or by 0.3 for an early metal's d and 0.7 for a metal's p."}, "notes": ["Our DFT code projects the states on free atoms' orbitals, made orthogonal by Löwdin's method, and our own script averages over energy, so counts and shares are approximate.", "A shell's centre is the mean energy of the middle 80% of its filled states, over all its element's atoms, and its marks are the means around their 10% and 90% points. Its count includes its share of the bonds, so a formally empty shell has one too.", "Energies are from the Fermi level, and states are counted down to −12 eV, or −17 for Mo 4d. A shell may have gaps between its marks, so its centre is a mean and needn't be a level. Weight in a distant band can pull a mark far out, and the centre too.", "Densities of states are of both spins, and are converged to about 5%, except beside narrow peaks and in dips. Those at the Fermi level are averaged over about 0.1 eV, so beside a steep edge they take in its tail.", "The rest of the states lies in shells that aren't named, such as most elements' outer s, or in no orbital, as between the atoms. Most metals' empty p shells aren't projected on, so their neighbours' counts and shares take in part of that weight.", "These states are calculated without spin–orbit coupling, which would split Pt 5d."], "structure": {"origin_choice": 2, "cell": {"a": 3.95, "c": 23.555}, "sites": [["Mo", "8e", 0, 0.25, 0.1241], ["Mo", "8e", 0, 0.25, 0.7927], ["Pt", "8e", 0, 0.25, 0.2907]], "relaxed_in": "r²SCAN", "starting_structure": "a calculated one from the Alexandria database"}, "values": {"filled_shells": {"Mo 4d": {"electrons_per_atom": 5.2, "centre_eV": -2.56, "lower_mark_eV": -5.5, "upper_mark_eV": -0.5}, "Pt 5d": {"electrons_per_atom": 8.7, "centre_eV": -4.23, "lower_mark_eV": -5.9, "upper_mark_eV": -1.6}}, "states_at_the_fermi_level_per_eV_per_atom": 0.89, "mean_states_per_eV_per_atom_in_ranges_from_the_fermi_level": {"−1.5 to 0 eV": 1.02, "−0.3 to 0 eV": 0.88, "0 to 0.3 eV": 0.83, "0 to 1.5 eV": 0.75}, "shares_at_the_fermi_level_percent": {"Mo 4d": 73, "Pt 5d": 18, "the rest": 9}, "states_at_the_fermi_level_per_eV_per_atom_of_its_element": {"Mo 4d": 0.97, "Pt 5d": 0.49}}, "ground_state": {"method": "r²SCAN", "program": "our DFT code", "energy_above_hull_meV_per_atom": 90, "magnetic_order": "none"}, "notes_on_the_results": {"notes": ["Within 1.5 eV of the Fermi level the density of states, per eV and atom and averaged over about 0.1 eV, is highest (1.30) at −1.30 eV. Within 1.5 eV of the Fermi level it is lowest (0.63) at +0.55 eV."]}, "run_times": {"this_property": ["Our DFT code, r²SCAN single point with density of states (12 atoms, 9×9×9 k-mesh, 17×17×17 k-mesh for the density of states): 92 s on 16 vCPUs (Intel Xeon)."]}}